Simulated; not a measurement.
{"formula": "Cu2CdSnSe3S", "space_group": "Cm", "property": "infrared spectrum", "method": {"name": "r²SCAN, from the harmonic vibrations at Γ and the Born charges", "program": "dft", "known_error": "In our tests of r²SCAN on 200 measured infrared and Raman lines of 41 crystals, half of the frequencies were within 1.6% and nine in ten within 7%, soft ones worst, but no intensity was compared with a measurement."}, "notes": ["By symmetry, the optical modes are 12A′ + 9A″, seen in both Raman and infrared spectra.", "Only a few kinds of bond are examined in naming a mode's motion, so it may also stretch others.", "The lines are at their harmonic, transverse frequencies. Stability away from Γ wasn't calculated. Intensities are areas, averaged over directions and for a mole of the formula as it's written. A relative one has the largest as 100. Brackets give the direction of the field that is absorbed. Only the main shares of the kinetic energy are given.", "The remaining notes are on the crystal's structure and ground state.", "r²SCAN puts Cu's and Ag's filled d levels too high, so such a compound's gap is typically 0.6 to 1.1 eV too narrow, and can close."], "caution": "Some of these results are doubtful; see the notes after them.", "structure": {"cell": {"a": 8.172, "b": 8.185, "c": 6.962, "beta": 125.59}, "sites": [["Cu", "4b", 0, 0.2357, 0], ["Cd", "2a", 0.4854, 0, 0.4789], ["Sn", "2a", 0.9977, 0, 0.4849], ["Se", "2a", 0.6104, 0, 0.2018], ["Se", "4b", 0.1355, 0.2452, 0.7686], ["S", "2a", 0.0995, 0, 0.2129]], "relaxed_in": "r²SCAN", "starting_structure": "a calculated one from the Open Quantum Materials Database"}, "values": {"infrared_active_lines": 21, "strongest_line_cm-1": null}, "ground_state": {"method": "r²SCAN", "program": "dft", "energy_above_hull_meV_per_atom": 13, "magnetic_order": "none"}, "notes_on_the_results": {"notes": ["In r²SCAN the gap is only 0.07 eV, under our limit of 0.1 eV, below which the response to a field may not be converged. So the spectrum's numbers are only as calculated, and none but the number of lines counts as a value.", "The Born charges, as means over directions and each element's atoms, are 1.11 for Cu, 2.42 for Cd, 2.94 for Sn, −1.82 for Se and −2.11 for S. A line's dipole needn't follow from the mean Born charges, since their principal values run from −2.61 to −1.12 for Se and from −3.03 to −1.32 for S.", "The highest longitudinal wave lies at 317 cm⁻¹.", "Spin–orbit coupling closes the gap in r²SCAN, so these values, which leave it out, may be far off."]}, "run_times": {"this_property": ["r²SCAN DFPT Γ-point phonons, permittivity and Born charges with their ground state (8 atoms, 200 k-points, 7×7×7 k-mesh for the density and further k-points of its own for the field's response): 2.7 min on 16 vCPUs (AMD EPYC)."]}}